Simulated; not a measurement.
{"formula": "LaRuIn", "space_group": "Pnma", "property": "electric field gradients and quadrupole couplings", "method": {"name": "r²SCAN", "program": "dft", "known_error": "In our tests on 74 crystals, 83 quadrupole couplings of various elements lay typically 10% from the measured ones, and within 25% four times in five, though small ones can be far off."}, "notes": ["The gradients are for atoms at rest. Vzz is the tensor's principal value of largest size. A coupling is the size of eQVzz/h, for the isotope's tabulated quadrupole moment Q (Stone, IAEA, INDC(NDS)-0833, 2021).", "Spin–orbit coupling is left out, which can move the gradients at and beside In. In our tests it moved some heavy elements' by next to nothing, and Bi's in Bi₂Se₃ by over half."], "caution": "Some of these results are doubtful; see the notes after them.", "values": {"sites": {"La": {"Vzz_1e21_V_per_m2": 3.28, "asymmetry": 0.36, "isotope": "139La", "quadrupole_coupling_size_MHz": 16.3, "highest_NQR_line_MHz": 3.45}, "Ru": {"Vzz_1e21_V_per_m2": -8.74, "asymmetry": 0.01, "isotope": "101Ru", "quadrupole_coupling_size_MHz": 97.2, "highest_NQR_line_MHz": 29.2}, "In": {"Vzz_1e21_V_per_m2": -10.0, "asymmetry": 0.23, "Vzz_axis": "at 48° to its shortest bond (to Ru)", "isotope": "115In", "quadrupole_coupling_size_MHz": 187, "highest_NQR_line_MHz": 31.0}}}, "structure": {"cell": {"a": 7.457, "b": 4.067, "c": 9.067}, "sites": [["La", "4c", 0.0177, 0.25, 0.187], ["Ru", "4c", 0.267, 0.25, 0.8472], ["In", "4c", 0.1476, 0.25, 0.5507]], "relaxed_in": "r²SCAN", "starting_structure": "a calculated one from the Alexandria database"}, "ground_state": {"method": "r²SCAN", "program": "dft", "energy_above_hull_meV_per_atom": 70, "magnetic_order": "none"}, "notes_on_the_results": {"notes": ["By Löwdin's projections, In's p orbital along the axis of Vzz holds 0.73 electrons, and the two across it 0.66 each on average. These counts move charge from anions to cations, so they compare only between sites with like neighbours, and to about 0.03 electron. In our tests an imbalance of under 0.2 electron followed the gradient poorly.", "At La and Ru, a coarser mesh of k-points may change the gradient by up to a quarter, or by 0.04 × 10²¹ V/m² where it is small."]}, "run_times": {"this_property": ["r²SCAN single point with electric field gradients, 2 runs (12 atoms): 22 s (320 k-points) and 25 s (660 k-points) on 16 vCPUs (Intel Xeon).", "r²SCAN single point (12 atoms, 320 k-points): 24 s on 16 vCPUs (Intel Xeon).", "Together these used 19 vCPU-minutes."]}}